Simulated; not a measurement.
{"material": "amorphous Be₀.₉Si₀.₁O₁.₁ on monolayer WS₂", "family": "amorphous insulators on monolayer channels", "design": {"channel": "WS2", "host": "Be", "guest": "Si", "share": 0.1, "nitrogen": 0}, "what": "one periodic stack of amorphous Be₀.₉Si₀.₁O₁.₁ and monolayer WS₂, with two interfaces", "formula": "Be68W12H8O88S24Si8", "method": "A stack is periodic, with one perfect trigonal prismatic sheet of 12 formula units between the two faces of a film of the insulator. The film was melted and quenched alone by the learned potential PET-MAD, with every mass set to 25 u, and four hydrogens on each face, which extra anions balance (two H₂O in an oxide). Restraints kept it within 21 Å, the anions apart, and each hydrogen on an anion near its face. That potential, with D3's dispersion, laid the sheet on the film and set the stack's height. Then r²SCAN+rVV10 relaxed its atoms for up to about eight steps at Γ, and r²SCAN at one other k-point lined up the sheet and the film's middle by the potentials at their atoms. The insulator's edges are medians over 6 cells of the glass alone, which PET-MAD quenched and r²SCAN relaxed. They are from PBE0 with 1/ε∞ of exact exchange, in one snapshot of PET-MAD's zero-point and 300 K vibrations. The sheet is cut from the 2H crystal, as r²SCAN+rVV10 relaxes that. Its edges are the free sheet's in HSE06, each moved as spin–orbit coupling moves r²SCAN's. The code is our DFT code, but for the crystal, the spin–orbit shifts and the glass's ε∞, which are VASP's.", "check_against_measurements": {"summary": "This method failed its check, against 20 barriers for holes by photoemission on MoS₂ and WS₂ of one or more layers. A change of insulator was 1.31 eV off (root mean square), where 0.5 was allowed and predicting no change gives 1.28. The values were 1.0 eV off, and the worst, one each of TiO₂ and ZnO, 2.5 eV. Three changes of channel on silica were 0.95 eV off, against 0.57. Six conduction edges by internal photoemission were from 0.4 eV too low to 1.4 eV too high. These figures are from before hydrogen was tethered to the anions in the melt. The channel's gap, which the barrier for electrons subtracts, is unchecked, as are the density, the permittivity and the bonds.", "properties": {}}, "caveats": ["The barriers rest on the dipoles of the film's faces, which the potential and the assumed amount of hydrogen set, and the standard errors leave that out. The potential feels no long-range field, and nothing keeps a film unpolarised. So a stack's barriers are for the film's middle, between faces whose own can differ by 2 eV. An insulator that is grown on a sheet may meet it quite differently, and its screening of the sheet's gap isn't included.", "A stack has a gap if r²SCAN gives it over 0.3 eV at its one k-point. The others are averaged in, and the mean is unsound if they are the majority.", "By our own rule, a cell is partly crystallised if its cations' strongest Bragg peak is over half a perfect crystal's. Glassy ones have 0.15 to 0.4 of it, and some lie between.", "The hybrid's gaps of these glasses can miss those of real films by about 2 eV either way. Silica's is 9.9 eV against a measured 8.9 (Afanas'ev and Stesmans, 2000).", "The quick quench leaves defects in some films, such as molecules of water, or silicon with under four anions."], "this_stack": {"electron_barrier_ev": 3.459, "hole_barrier_ev": 2.934, "r2scan_gap_at_one_k_point_ev": 2.016}, "mean_of_all_stacks": {"electron_barrier_ev": 3.267, "hole_barrier_ev": 3.126, "percent_with_a_gap": 100.0}, "partly_crystallised": false, "strongest_bragg_peak_of_the_cations": 0.182, "closest_pair_across_without_hydrogen": {"atoms": "S–Be", "angstrom": 2.91}, "hydrogens_on_no_anion": 0, "oxygens_with_two_or_more_hydrogens": 1, "silicons_with_under_four_anions": 0, "quench_ps": 15.0, "structure_from_learned_potential": {"lattice_angstrom": [[10.97, 0.0, 0.0], [-5.485, 9.5, 0.0], [0.0, 0.0, 24.268]], "sites_fractional": [["W", 0.1617, 0.6862, 0.0467], ["S", 0.8271, 0.3523, 0.9814], ["S", 0.8271, 0.3534, 0.1095], ["W", 0.3274, 0.0189, 0.0467], ["S", 0.9949, 0.6868, 0.9825], ["S", 0.9931, 0.6859, 0.1103], ["W", 0.1605, 0.1861, 0.0463], ["S", 0.8261, 0.853, 0.9827], ["S", 0.827, 0.8536, 0.1104], ["W", 0.3278, 0.5195, 0.0467], ["S", 0.9934, 0.1854, 0.9816], ["S", 0.9939, 0.1869, 0.1104], ["W", 0.4938, 0.8526, 0.047], ["S", 0.1616, 0.5201, 0.9819], ["S", 0.1601, 0.5185, 0.1105], ["W", 0.4936, 0.3521, 0.0465], ["S", 0.1604, 0.0188, 0.9822], ["S", 0.1598, 0.0192, 0.1108], ["W", 0.6598, 0.6855, 0.047], ["S", 0.3274, 0.353, 0.982], ["S", 0.3272, 0.3526, 0.111], ["W", 0.8268, 0.0203, 0.0464], ["S", 0.4944, 0.6861, 0.9826], ["S", 0.4941, 0.6862, 0.1117], ["W", 0.6598, 0.1855, 0.0459], ["S", 0.3276, 0.8523, 0.9823], ["S", 0.3268, 0.8523, 0.1116], ["W", 0.8262, 0.519, 0.046], ["S", 0.4931, 0.1854, 0.9818], ["S", 0.4945, 0.1862, 0.1109], ["W", 0.9937, 0.8531, 0.0465], ["S", 0.6599, 0.5198, 0.9822], ["S", 0.6604, 0.5188, 0.1108], ["W", 0.9939, 0.3526, 0.0459], ["S", 0.6601, 0.0183, 0.9817], ["S", 0.6606, 0.0206, 0.1108], ["O", 0.7365, 0.6825, 0.4196], ["Be", 0.1126, 0.6611, 0.2811], ["Be", 0.9029, 0.785, 0.8065], ["Be", 0.7852, 0.1655, 0.3537], ["O", 0.2785, 0.488, 0.7956], ["O", 0.7641, 0.1031, 0.2959], ["O", 0.9236, 0.5798, 0.4167], ["Be", 0.7869, 0.2081, 0.536], ["O", 0.4392, 0.1304, 0.418], ["O", 0.3172, 0.3153, 0.2909], ["O", 0.1691, 0.0275, 0.4586], ["O", 0.9715, 0.9489, 0.8015], ["Be", 0.783, 0.5737, 0.4375], ["O", 0.9985, 0.4458, 0.7839], ["O", 0.8291, 0.9598, 0.6249], ["Be", 0.3916, 0.222, 0.7601], ["O", 0.898, 0.2942, 0.2197], ["O", 0.5551, 0.8886, 0.6562], ["O", 0.062, 0.0685, 0.7006], ["O", 0.6301, 0.4248, 0.4065], ["Be", 0.0695, 0.1023, 0.7691], ["O", 0.2369, 0.2185, 0.7799], ["Be", 0.5368, 0.0727, 0.4006], ["O", 0.4781, 0.5261, 0.3578], ["Be", 0.1951, 0.7882, 0.5201], ["Si", 0.4351, 0.8678, 0.4475], ["Be", 0.8346, 0.8348, 0.4007], ["O", 0.9406, 0.2187, 0.3713], ["O", 0.3021, 0.6226, 0.5543], ["Be", 0.8829, 0.1146, 0.6123], ["Be", 0.7114, 0.2261, 0.6344], ["Be", 0.0049, 0.5396, 0.4562], ["Si", 0.0592, 0.3858, 0.3761], ["O", 0.4253, 0.9354, 0.7292], ["Be", 0.1848, 0.1638, 0.4289], ["Be", 0.6845, 0.0759, 0.8258], ["Be", 0.7099, 0.1577, 0.4576], ["Be", 0.8549, 0.8948, 0.572], ["Be", 0.9277, 0.5404, 0.7658], ["Be", 0.9184, 0.062, 0.4774], ["O", 0.5583, 0.1369, 0.6527], ["Be", 0.9024, 0.9318, 0.6875], ["O", 0.7815, 0.5561, 0.5073], ["O", 0.4376, 0.7285, 0.4593], ["O", 0.8086, 0.7055, 0.2245], ["O", 0.5333, 0.8467, 0.2604], ["O", 0.7858, 0.7336, 0.58], ["Be", 0.9478, 0.5018, 0.6458], ["Be", 0.4271, 0.4045, 0.5227], ["Be", 0.6509, 0.768, 0.7501], ["Be", 0.0141, 0.7487, 0.7124], ["O", 0.2833, 0.2888, 0.5493], ["O", 0.0333, 0.2174, 0.6253], ["Be", 0.6919, 0.61, 0.5387], ["O", 0.3427, 0.2914, 0.4147], ["O", 0.2151, 0.929, 0.367], ["Be", 0.4496, 0.1825, 0.6611], ["Si", 0.4857, 0.2923, 0.4311], ["Be", 0.5175, 0.9961, 0.6775], ["O", 0.0524, 0.5656, 0.2275], ["O", 0.9435, 0.5821, 0.7018], ["Si", 0.427, 0.4946, 0.2927], ["Be", 0.5797, 0.8714, 0.8476], ["O", 0.5908, 0.5027, 0.8502], ["O", 0.5258, 0.9754, 0.8354], ["O", 0.8564, 0.7234, 0.8719], ["O", 0.2679, 0.7587, 0.2962], ["O", 0.5456, 0.4988, 0.2497], ["Be", 0.4467, 0.0165, 0.7937], ["Be", 0.1844, 0.9038, 0.589], ["O", 0.7657, 0.4463, 0.2384], ["Be", 0.4378, 0.7784, 0.7], ["O", 0.9412, 0.975, 0.5238], ["Be", 0.0643, 0.9511, 0.5049], ["O", 0.9362, 0.8604, 0.3511], ["O", 0.4994, 0.1864, 0.7895], ["O", 0.0232, 0.4785, 0.3367], ["O", 0.4447, 0.2947, 0.6267], ["Be", 0.8793, 0.0203, 0.8106], ["Be", 0.0484, 0.344, 0.5963], ["Be", 0.6599, 0.2811, 0.7849], ["Be", 0.1418, 0.5356, 0.5457], ["O", 0.3514, 0.5743, 0.2708], ["O", 0.2427, 0.6863, 0.8032], ["O", 0.7042, 0.6825, 0.786], ["Be", 0.3903, 0.7318, 0.2756], ["O", 0.7418, 0.9751, 0.8402], ["O", 0.1153, 0.1169, 0.3655], ["Be", 0.1643, 0.2466, 0.3215], ["O", 0.9699, 0.1718, 0.7842], ["Be", 0.3898, 0.668, 0.7997], ["O", 0.2057, 0.3898, 0.3661], ["Si", 0.7122, 0.551, 0.2564], ["Be", 0.8962, 0.431, 0.2307], ["Be", 0.6711, 0.9628, 0.2612], ["Si", 0.302, 0.3809, 0.7572], ["Be", 0.3465, 0.4369, 0.4056], ["Be", 0.5974, 0.6466, 0.8375], ["O", 0.0494, 0.2005, 0.2747], ["O", 0.0761, 0.4767, 0.6275], ["O", 0.4639, 0.4083, 0.752], ["Be", 0.306, 0.2048, 0.5917], ["O", 0.0014, 0.7138, 0.7856], ["O", 0.5145, 0.3307, 0.4972], ["O", 0.2192, 0.3772, 0.6979], ["O", 0.2665, 0.8266, 0.5817], ["Be", 0.5496, 0.4486, 0.6174], ["O", 0.9977, 0.6783, 0.31], ["O", 0.0663, 0.6084, 0.5139], ["O", 0.1564, 0.8722, 0.6947], ["Si", 0.8279, 0.6661, 0.6321], ["O", 0.2637, 0.9365, 0.7988], ["O", 0.8122, 0.0141, 0.218], ["Be", 0.895, 0.7267, 0.3214], ["O", 0.8503, 0.1611, 0.489], ["O", 0.344, 0.4662, 0.4773], ["Be", 0.2078, 0.5141, 0.666], ["Be", 0.6974, 0.909, 0.6645], ["O", 0.9053, 0.7878, 0.678], ["O", 0.7271, 0.2834, 0.5045], ["O", 0.0902, 0.2142, 0.4641], ["O", 0.7902, 0.1748, 0.5958], ["Be", 0.1658, 0.769, 0.7988], ["Be", 0.18, 0.0243, 0.6759], ["Be", 0.096, 0.9616, 0.359], ["Be", 0.3712, 0.6114, 0.4997], ["Be", 0.2039, 0.3279, 0.5081], ["Be", 0.9569, 0.6523, 0.5395], ["O", 0.7556, 0.2191, 0.7983], ["O", 0.5462, 0.5203, 0.5628], ["Be", 0.6366, 0.5642, 0.3746], ["Si", 0.9025, 0.1719, 0.2524], ["O", 0.7613, 0.897, 0.7187], ["O", 0.4927, 0.7224, 0.7474], ["O", 0.7384, 0.602, 0.3208], ["Be", 0.0058, 0.2944, 0.4792], ["Be", 0.6229, 0.5016, 0.7812], ["Be", 0.1561, 0.5273, 0.7961], ["Be", 0.9682, 0.094, 0.3833], ["Be", 0.2709, 0.9843, 0.429], ["O", 0.9234, 0.6086, 0.6026], ["O", 0.6943, 0.1805, 0.3941], ["O", 0.7978, 0.3667, 0.6593], ["Be", 0.3133, 0.7234, 0.6026], ["O", 0.5058, 0.7108, 0.8502], ["O", 0.5696, 0.012, 0.4677], ["Be", 0.9666, 0.5735, 0.3567], ["O", 0.3113, 0.6689, 0.6641], ["Be", 0.6758, 0.3856, 0.5058], ["O", 0.3354, 0.1168, 0.7075], ["Be", 0.9162, 0.2792, 0.787], ["Be", 0.295, 0.9561, 0.7255], ["O", 0.6864, 0.531, 0.6575], ["O", 0.2131, 0.048, 0.611], ["Be", 0.3018, 0.8647, 0.3435], ["Be", 0.1065, 0.2198, 0.677], ["O", 0.0702, 0.8293, 0.537], ["Be", 0.7658, 0.4608, 0.6972], ["O", 0.8657, 0.9793, 0.4218], ["O", 0.4396, 0.91, 0.3809], ["O", 0.2875, 0.8629, 0.4675], ["O", 0.7304, 0.442, 0.7636], ["O", 0.0417, 0.4257, 0.4395], ["O", 0.0841, 0.3732, 0.5353], ["H", 0.313, 0.2785, 0.2546], ["H", 0.8476, 0.9509, 0.2111], ["H", 0.878, 0.7048, 0.2004], ["H", 0.1152, 0.534, 0.2149], ["H", 0.2186, 0.9874, 0.8118], ["H", 0.7837, 0.6246, 0.8758], ["H", 0.9232, 0.745, 0.9017], ["H", 0.5196, 0.4264, 0.8714]]}, "structure_after_r2scan": {"lattice_angstrom": [[10.97, 0.0, 0.0], [-5.485, 9.5, 0.0], [0.0, 0.0, 24.268]], "sites_fractional": [["W", 0.2025, 0.7445, 0.0428], ["S", 0.8682, 0.4114, 0.9776], ["S", 0.8685, 0.4118, 0.1066], ["W", 0.3681, 0.0772, 0.0426], ["S", 0.0357, 0.7448, 0.9785], ["S", 0.0348, 0.7448, 0.1073], ["W", 0.2011, 0.2444, 0.0422], ["S", 0.8677, 0.9118, 0.9782], ["S", 0.869, 0.9116, 0.1071], ["W", 0.369, 0.5782, 0.0426], ["S", 0.0343, 0.2443, 0.9775], ["S", 0.0353, 0.2449, 0.1072], ["W", 0.5349, 0.9114, 0.043], ["S", 0.2026, 0.5782, 0.9778], ["S", 0.2025, 0.5776, 0.1071], ["W", 0.5334, 0.4095, 0.043], ["S", 0.2018, 0.0778, 0.9776], ["S", 0.2015, 0.0783, 0.1072], ["W", 0.7014, 0.7449, 0.0432], ["S", 0.3682, 0.4112, 0.9778], ["S", 0.3671, 0.4105, 0.1074], ["W", 0.8682, 0.0785, 0.0428], ["S", 0.536, 0.7456, 0.9785], ["S", 0.5348, 0.7446, 0.1081], ["W", 0.7013, 0.2448, 0.0425], ["S", 0.3685, 0.9108, 0.978], ["S", 0.3681, 0.9109, 0.1078], ["W", 0.8678, 0.5775, 0.0427], ["S", 0.5342, 0.2439, 0.9778], ["S", 0.5345, 0.2435, 0.1076], ["W", 0.0351, 0.9119, 0.0425], ["S", 0.6993, 0.5765, 0.9793], ["S", 0.7003, 0.5765, 0.1073], ["W", 0.0352, 0.4113, 0.0424], ["S", 0.7014, 0.0781, 0.978], ["S", 0.7014, 0.0789, 0.1073], ["O", 0.7252, 0.6677, 0.4195], ["Be", 0.1059, 0.6576, 0.2783], ["Be", 0.8968, 0.7748, 0.8077], ["Be", 0.7755, 0.1541, 0.354], ["O", 0.27, 0.4757, 0.7973], ["O", 0.7533, 0.1015, 0.2945], ["O", 0.9118, 0.5652, 0.4153], ["Be", 0.7751, 0.1917, 0.5369], ["O", 0.4297, 0.117, 0.4188], ["O", 0.3064, 0.3059, 0.2892], ["O", 0.1579, 0.0136, 0.4581], ["O", 0.9639, 0.9384, 0.8029], ["Be", 0.7718, 0.559, 0.4372], ["O", 0.9914, 0.4347, 0.7861], ["O", 0.8207, 0.9471, 0.6256], ["Be", 0.3855, 0.2121, 0.7641], ["O", 0.8865, 0.2875, 0.2163], ["O", 0.548, 0.8764, 0.6599], ["O", 0.0557, 0.0562, 0.7024], ["O", 0.6185, 0.4102, 0.4062], ["Be", 0.0619, 0.0915, 0.7713], ["O", 0.2284, 0.207, 0.7832], ["Be", 0.5223, 0.0631, 0.3941], ["O", 0.4678, 0.5122, 0.3568], ["Be", 0.1851, 0.7745, 0.5195], ["Si", 0.4258, 0.8545, 0.4471], ["Be", 0.8235, 0.8195, 0.4004], ["O", 0.9283, 0.2017, 0.3722], ["O", 0.2918, 0.6084, 0.5507], ["Be", 0.8764, 0.1021, 0.6124], ["Be", 0.7022, 0.2117, 0.6365], ["Be", 0.9926, 0.5254, 0.4548], ["Si", 0.0455, 0.3695, 0.376], ["O", 0.4266, 0.9395, 0.7381], ["Be", 0.1739, 0.1502, 0.4283], ["Be", 0.6786, 0.0677, 0.8322], ["Be", 0.6919, 0.1327, 0.459], ["Be", 0.8456, 0.8805, 0.5731], ["Be", 0.9219, 0.5292, 0.7678], ["Be", 0.9058, 0.0454, 0.478], ["O", 0.5502, 0.1207, 0.6561], ["Be", 0.8979, 0.9196, 0.6894], ["O", 0.7716, 0.5408, 0.5075], ["O", 0.4173, 0.7074, 0.4533], ["O", 0.8052, 0.7078, 0.229], ["O", 0.5254, 0.8409, 0.2604], ["O", 0.7777, 0.7195, 0.581], ["Be", 0.9386, 0.4864, 0.6482], ["Be", 0.4185, 0.3898, 0.5241], ["Be", 0.6452, 0.7527, 0.7506], ["Be", 0.0095, 0.7371, 0.7145], ["O", 0.274, 0.273, 0.5504], ["O", 0.0274, 0.2039, 0.6255], ["Be", 0.6836, 0.5955, 0.5398], ["O", 0.3317, 0.2765, 0.4136], ["O", 0.2058, 0.9183, 0.3664], ["Be", 0.4439, 0.17, 0.6639], ["Si", 0.4746, 0.2789, 0.4312], ["Be", 0.5108, 0.9829, 0.685], ["O", 0.0478, 0.5589, 0.2256], ["O", 0.9361, 0.5703, 0.7036], ["Si", 0.4177, 0.4851, 0.2917], ["Be", 0.5723, 0.8619, 0.8509], ["O", 0.583, 0.4918, 0.852], ["O", 0.5206, 0.9691, 0.8431], ["O", 0.8527, 0.7175, 0.8733], ["O", 0.2599, 0.7504, 0.2954], ["O", 0.5376, 0.4928, 0.2482], ["Be", 0.4423, 0.0108, 0.8002], ["Be", 0.1766, 0.8904, 0.5888], ["O", 0.7597, 0.4458, 0.2325], ["Be", 0.438, 0.7446, 0.694], ["O", 0.9315, 0.9614, 0.5247], ["Be", 0.054, 0.9376, 0.5049], ["O", 0.9255, 0.8467, 0.3506], ["O", 0.4922, 0.1806, 0.7961], ["O", 0.0016, 0.4547, 0.3358], ["O", 0.4383, 0.2806, 0.628], ["Be", 0.8716, 0.0098, 0.8128], ["Be", 0.0388, 0.3316, 0.5977], ["Be", 0.6527, 0.2715, 0.7898], ["Be", 0.1343, 0.5216, 0.5391], ["O", 0.343, 0.5667, 0.2704], ["O", 0.2369, 0.6761, 0.8024], ["O", 0.6989, 0.6707, 0.7874], ["Be", 0.3831, 0.7244, 0.2753], ["O", 0.7352, 0.9644, 0.8434], ["O", 0.1038, 0.1039, 0.3643], ["Be", 0.1528, 0.2355, 0.3205], ["O", 0.9611, 0.1606, 0.7861], ["Be", 0.3831, 0.6564, 0.7989], ["O", 0.1938, 0.3768, 0.3657], ["Si", 0.7039, 0.5451, 0.2552], ["Be", 0.889, 0.4271, 0.2264], ["Be", 0.6614, 0.9602, 0.2601], ["Si", 0.2939, 0.3682, 0.7593], ["Be", 0.3355, 0.4222, 0.4047], ["Be", 0.5914, 0.636, 0.8387], ["O", 0.0375, 0.1943, 0.2739], ["O", 0.0639, 0.4579, 0.6325], ["O", 0.4561, 0.3962, 0.7543], ["Be", 0.2988, 0.1904, 0.5933], ["O", 0.9941, 0.7019, 0.7876], ["O", 0.5038, 0.3166, 0.4972], ["O", 0.2112, 0.3619, 0.6997], ["O", 0.2538, 0.8084, 0.5816], ["Be", 0.542, 0.4354, 0.6195], ["O", 0.9894, 0.6663, 0.3092], ["O", 0.0551, 0.5945, 0.5124], ["O", 0.1543, 0.8618, 0.7004], ["Si", 0.8216, 0.6536, 0.6334], ["O", 0.255, 0.927, 0.8051], ["O", 0.8027, 0.0095, 0.2168], ["Be", 0.8852, 0.7142, 0.3196], ["O", 0.8393, 0.1452, 0.4898], ["O", 0.3355, 0.4501, 0.4773], ["Be", 0.1978, 0.4942, 0.6674], ["Be", 0.6923, 0.8986, 0.6661], ["O", 0.9028, 0.7777, 0.6783], ["O", 0.7129, 0.265, 0.5056], ["O", 0.0808, 0.2007, 0.4644], ["O", 0.7843, 0.1645, 0.5973], ["Be", 0.16, 0.7597, 0.8008], ["Be", 0.1755, 0.0115, 0.6789], ["Be", 0.0852, 0.949, 0.3584], ["Be", 0.3616, 0.5963, 0.4965], ["Be", 0.1947, 0.3116, 0.5085], ["Be", 0.9468, 0.6373, 0.5402], ["O", 0.7488, 0.2101, 0.804], ["O", 0.5381, 0.505, 0.5642], ["Be", 0.626, 0.5494, 0.3741], ["Si", 0.8917, 0.1682, 0.2509], ["O", 0.7552, 0.8834, 0.7198], ["O", 0.4851, 0.6993, 0.7455], ["O", 0.7287, 0.5858, 0.3206], ["Be", 0.9939, 0.2785, 0.4796], ["Be", 0.6154, 0.4888, 0.7832], ["Be", 0.1492, 0.5165, 0.7974], ["Be", 0.9561, 0.0776, 0.383], ["Be", 0.2594, 0.9699, 0.4291], ["O", 0.9154, 0.5945, 0.6035], ["O", 0.6805, 0.1599, 0.3952], ["O", 0.7868, 0.3528, 0.6618], ["Be", 0.3008, 0.7045, 0.6003], ["O", 0.4993, 0.7011, 0.8488], ["O", 0.5606, 0.9869, 0.4733], ["Be", 0.9538, 0.5573, 0.3549], ["O", 0.3085, 0.647, 0.6602], ["Be", 0.6648, 0.3696, 0.5068], ["O", 0.3299, 0.1092, 0.7108], ["Be", 0.9081, 0.2685, 0.7902], ["Be", 0.2928, 0.951, 0.7316], ["O", 0.6792, 0.5204, 0.6595], ["O", 0.207, 0.0328, 0.6134], ["Be", 0.2915, 0.8535, 0.3433], ["Be", 0.099, 0.2058, 0.6778], ["O", 0.0609, 0.8162, 0.537], ["Be", 0.7568, 0.4482, 0.6995], ["O", 0.855, 0.9638, 0.4221], ["O", 0.431, 0.9007, 0.3804], ["O", 0.2775, 0.8499, 0.4669], ["O", 0.7225, 0.4298, 0.7659], ["O", 0.0293, 0.4105, 0.4396], ["O", 0.0731, 0.3592, 0.5359], ["H", 0.3036, 0.2676, 0.2532], ["H", 0.8378, 0.9444, 0.2153], ["H", 0.8741, 0.7107, 0.2036], ["H", 0.1106, 0.5242, 0.2162], ["H", 0.2072, 0.9749, 0.8187], ["H", 0.7837, 0.6179, 0.8779], ["H", 0.9268, 0.7413, 0.9005], ["H", 0.5083, 0.4144, 0.8716]]}, "definitions": "The barrier for holes is the channel's valence edge less the insulator's, and that for electrons is the insulator's conduction edge less the channel's. By our own rule, the glass's valence edge passes over one filled level for every 20 anions, which in oxides usually puts it 0.2 to 0.7 eV under the highest, and with nitrogen can put it further. Its conduction edge passes over up to as many empty levels that are spread over fewer than ten atoms.", "run_times": ["r²SCAN and HSE06 on the channel in our DFT code, 2 runs (3 to 12 atoms): 22 to 28 s each on 16 vCPUs (AMD EPYC, Intel Xeon).", "melt, quench and vibrations of the glass with PET-MAD, 6 runs (145 atoms): 2,583 to 5,007 s each on 4 vCPUs (AMD EPYC).", "r²SCAN relaxation of the glass in our DFT code, 6 runs (145 atoms): 66 to 202 s each on 16 vCPUs (AMD EPYC).", "levels of the glass in our DFT code, once with HSE06 and twice with dielectric-dependent PBE0, 6 runs (145 atoms): 202 to 421 s each on 16 vCPUs (AMD EPYC, Intel Xeon).", "melt and quench of the film with PET-MAD, 16 runs (172 atoms): 2,074 to 4,682 s each on 4 vCPUs (AMD EPYC).", "relaxation of the sheet on the film with PET-MAD and D3, 16 runs (208 atoms): 339 to 946 s each on 4 vCPUs (AMD EPYC).", "r²SCAN+rVV10 relaxation of the stack in our DFT code, 16 runs (208 atoms): 47 to 109 s each on 16 vCPUs (AMD EPYC, Intel Xeon)."]}